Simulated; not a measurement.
{"formula": "TlInNpCl6", "space_group": "P4_2nm", "property": "effective masses", "method": {"name": "r²SCAN+rVV10 without spin–orbit coupling or phonons, as the bare bands' conductivity masses, averaged over each edge's carriers at 300 K", "program": "The DFT code and BoltzTraP2 26.3.1", "known_error": "We have no test on magnets or on bands as narrow as its electrons', whose masses depend strongly on the functional, and whose real carriers often hop as small polarons."}, "notes": ["A carrier's mass is the harmonic mean over directions.", "The distance to the next band is the least at one k-point, among the states within 0.1 eV of the edge.", "The moments are held in their order, which a real crystal may have lost at 300 K. Another order, even of nearly the same energy, can halve or double a heavy mass.", "Values are capped at 50 mₑ. A heavier mass is only rough, and the interpolation's noise can make it far too light.", "In reality an actinide's 5f bands are much changed by spin–orbit coupling and by correlation, which are left out, so the figures for any edge that is made of them are only a rough guide.", "The remaining notes are on the crystal's structure and ground state.", "A partly filled 5f shell has several states in r²SCAN, and a calculation can end in one that is up to 0.1 eV per atom above the lowest, with another gap and another ranking of the magnetic orders.", "The ground state's moments on neptunium are the spins alone, without the orbital moments that spin–orbit coupling brings. The real moments on neptunium, and their order, may be quite different, or they may vanish.", "r²SCAN puts the filled 5f levels of neptunium too high and the empty ones too low, so the real gap may be much wider than r²SCAN's, as it was by 1.5 to 2 eV in our tests of three dioxides.", "r²SCAN+rVV10 can choose the wrong magnetic order, or give one to a crystal that really has none."], "caution": "Some of these results are doubtful; see the notes after them.", "structure": {"cell": {"a": 6.869, "c": 13.412}, "sites": [["Tl", "2a", 0, 0, 0], ["In", "2a", 0, 0, 0.3314], ["Np", "2a", 0, 0, 0.6654], ["Cl", "4c", 0.1811, 0.1811, 0.5208], ["Cl", "4c", 0.1862, 0.1862, 0.8064], ["Cl", "4c", 0.2314, 0.2314, 0.1674]], "relaxed_in": "r²SCAN+rVV10", "starting_structure": "a calculated one from the Alexandria database"}, "values": {"electron_mass_mₑ": 33, "electron_masses_by_direction_mₑ": {"in the ab plane": 24, "along c": "over 50"}, "electron_density_of_states_mass_mₑ": 18, "effective_density_of_conduction_states_at_300_K_per_cm3": 1.9e+21, "distance_to_the_next_conduction_band_of_its_spin_eV": 0.0, "hole_mass_mₑ": 1.4, "hole_masses_by_direction_mₑ": {"in the ab plane": 1.9, "along c": 0.85}, "hole_density_of_states_mass_mₑ": 1.3, "effective_density_of_valence_states_at_300_K_per_cm3": 3.9e+19, "distance_to_the_next_valence_band_of_its_spin_eV": 0.25}, "ground_state": {"method": "r²SCAN+rVV10", "program": "dft", "energy_above_hull_meV_per_atom": 151, "magnetic_order": "antiferromagnetic", "kind_of_order_is_decided_in_this_method": false}, "notes_on_the_results": {"notes": ["Electrons: 23.9 mₑ in the ab plane and 160 along c, with a harmonic mean of 33.3. Their density-of-states mass, with all bands and valleys, is 18.2 mₑ. Two bands of one spin meet at the edge, to within 5 meV.", "The gap of these bands, 1.16 eV, is well under HSE06's, 2.15, so their edges may be other states than the real ones, or have other shapes.", "The magnetic cell is twice as large as the crystal's primitive cell. That folds the bands, so the next band can be the same one, brought from another wavevector.", "The remaining notes are on the crystal's structure and ground state.", "The magnetic order is undecided, since the lowest states are too close to rank with confidence.", "The gap depends on the order: in r²SCAN+rVV10 and on the same k-points, another state, with a net moment of 3.0 μB per formula unit, has a gap that is 0.17 eV narrower."]}, "run_times": {"this_property": ["r²SCAN+rVV10 single point with band energies, 9 runs (36 atoms, 32 k-points, spin-polarised): from 2.3 min (bands at 2 k-points) to 21 min (bands at 160 k-points) on 16 vCPUs, summing to 1.7 h.", "BoltzTraP2, band interpolation and Boltzmann transport (36 atoms, 24 bands, 205 irreducible k-points): 7 s on 4 vCPUs (Intel Xeon).", "Together these used 27 vCPU-hours."]}}